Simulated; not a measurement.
{"formula": "La2TiO5", "space_group": "Pnma", "property": "lattice thermal conductivity", "of": {"temperature_K": 300}, "method": {"name": "the phonons' Boltzmann equation with three-phonon, four-phonon and isotope scattering, and wave-like tunnelling between branches, on forces from r²SCAN", "program": "The DFT code, phono3py 4.13 and FourPhonon 1.3, with our own scripts for the force constants", "known_error": "In our test of r²SCAN near 300 K on 7 crystals with such strongly damped phonons, it was typically a factor of 1.4 from the measured value, and mostly too low."}, "notes": ["The conductivity is a mean over directions, for the perfect lattice as it is at 0 K, whether or not that survives to this temperature.", "The force constants were fitted to the forces in 46 randomly displaced supercells, with Born charges found by perturbation theory with r²SCAN.", "The strongest bonds set the cubic forces' share, which says little of a loosely held atom.", "The carriers' medians are weighted by the heat that each mode carries, and that of the free path needn't be the product of the other two. These medians follow whichever modes still carry the heat, so more scattering can raise them.", "The carriers' speed along a direction is only its part that way, and the figures that name no direction are of the mean.", "Branches are counted from the lowest at each wavevector.", "The phonons' mesh has 275 wavevectors, and a listed mode's share of the heat is that of all its equivalent wavevectors together. The modes nearest Γ also stand for the longer waves that the mesh misses, so their shares, and those of the lowest frequencies, depend on the mesh.", "Tunnelling between branches is in the conductivity, and is left out of the shares of the heat and of the medians. Tunnelling isn't calculated again for any figure in grains, with one isotope or without four-phonon scattering.", "The grains' walls are taken to scatter every phonon.", "Wavevectors q are in the reciprocal axes of the conventional cell.", "The remaining notes are on the crystal's structure and ground state.", "In a wide-gap oxide of Ti, V, Nb, Ta, Mo or W, the gap in r²SCAN is typically 0 to 15% below the measured edge of absorption, by our tests."], "caution": "Some of these results are doubtful; see the notes after them.", "values": {"conductivity_W_per_m_K": 2.8, "conductivity_by_axis_W_per_m_K": {"a": 2.0, "b": 4.3, "c": 2.0}, "isotopically_pure_conductivity_W_per_m_K": 2.8, "conductivity_in_100_nm_grains_W_per_m_K": 2.2, "lattice_thermal_diffusivity_mm2_per_s": 1.3, "isochoric_heat_capacity_MJ_per_m3_K": 2.15, "heat_carriers": {"median_free_path_nm": 16, "median_speed_km_per_s": 2.8, "median_lifetime_ps": 5.6, "percent_of_heat_capacity_that_carries_half_the_heat": 0.69}, "heat_carriers_along_the_best_direction": {"median_speed_km_per_s": 2.3, "median_lifetime_ps": 4.2, "percent_of_heat_capacity_that_carries_half_the_heat": 0.86}, "heat_carriers_along_the_worst_direction": {"median_speed_km_per_s": 3.0, "median_lifetime_ps": 18, "percent_of_heat_capacity_that_carries_half_the_heat": 0.05}, "frequency_below_which_heat_is_carried_cm-1": {"50%": 54, "90%": 241}, "percent_of_heat_by_frequency_cm-1": {"0 to 50": 47, "50 to 100": 27, "100 to 150": 10, "150 to 200": 3, "200 to 250": 2, "250 to 300": 2, "300 to 350": 2, "350 to 400": 1, "400 to 450": 1, "over 450": 4}, "percent_of_heat_by_branch": {"1": 18, "2": 26, "3": 13, "4": 4, "5": 4, "6": 3, "7 to 96": 32}, "modes_that_carry_the_most_heat": [{"branch": 2, "at": "q = (0, 1/11, 0)", "equivalent_wavevectors": 2, "frequency_cm-1": 29, "speed_km_per_s": 3.6, "lifetime_ps": 90, "percent_of_heat": 7.4}, {"branch": 2, "at": "q = (0, 0, 1/5)", "equivalent_wavevectors": 2, "frequency_cm-1": 21, "speed_km_per_s": 3.5, "lifetime_ps": 120, "percent_of_heat": 6.5}, {"branch": 2, "at": "q = (1/5, 1/11, 0)", "equivalent_wavevectors": 4, "frequency_cm-1": 33, "speed_km_per_s": 3.3, "lifetime_ps": 37, "percent_of_heat": 3.9}, {"branch": 3, "at": "q = (1/5, 0, 0)", "equivalent_wavevectors": 2, "frequency_cm-1": 34, "speed_km_per_s": 5.5, "lifetime_ps": 26, "percent_of_heat": 3.6}, {"branch": 3, "at": "q = (0, 0, 1/5)", "equivalent_wavevectors": 2, "frequency_cm-1": 27, "speed_km_per_s": 4.2, "lifetime_ps": 29, "percent_of_heat": 2.3}, {"branch": 1, "at": "q = (0, 0, 1/5)", "equivalent_wavevectors": 2, "frequency_cm-1": 18, "speed_km_per_s": 3.0, "lifetime_ps": 57, "percent_of_heat": 2.2}, {"branch": 1, "at": "q = (1/5, 0, 0)", "equivalent_wavevectors": 2, "frequency_cm-1": 18, "speed_km_per_s": 2.9, "lifetime_ps": 55, "percent_of_heat": 2.1}, {"branch": 2, "at": "q = (1/5, 1/11, 1/5)", "equivalent_wavevectors": 8, "frequency_cm-1": 36, "speed_km_per_s": 3.0, "lifetime_ps": 12, "percent_of_heat": 1.8}], "heat_capacity_weighted_anharmonic_linewidth_percent_of_frequency": 4.5, "cubic_forces_at_classical_thermal_displacements_percent_of_harmonic": 14, "four_phonon_percent_of_heat_carrying_phonons_scattering": 13, "tunnelling_percent_of_conductivity": 20}, "structure": {"cell": {"a": 11.038, "b": 3.929, "c": 11.431}, "sites": [["La", "4c", 0.096, 0.25, 0.2157], ["La", "4c", 0.1364, 0.25, 0.5608], ["Ti", "4c", 0.1935, 0.25, 0.8722], ["O", "4c", 0.0385, 0.25, 0.8299], ["O", "4c", 0.2264, 0.25, 0.0337], ["O", "4c", 0.2618, 0.25, 0.3758], ["O", "4c", 0.2811, 0.25, 0.7298], ["O", "4c", 0.4915, 0.25, 0.102]], "relaxed_in": "r²SCAN", "starting_structure": "a measured one from the Crystallography Open Database"}, "ground_state": {"method": "r²SCAN", "program": "dft", "energy_above_hull_meV_per_atom": 0, "magnetic_order": "none"}, "notes_on_the_results": {"notes": ["The conductivity would be 16% higher without four-phonon scattering, and 4% lower in the relaxation-time approximation.", "Our own correction for the longest sound waves, which phono3py's mesh samples poorly, gives 13% of the conductivity.", "At 300 K its phonons are strongly damped. Heat then also shifts their frequencies, which is left out, and can change the value by a third or more.", "A separate calculation of its harmonic spectrum, by frozen waves, found no imaginary mode at its own wavevectors."]}, "run_times": {"this_property": ["Drawing of randomly displaced supercells: 2 s on 4 vCPUs (AMD EPYC).", "r²SCAN single point, 44 runs: from 9 s (96 atoms, 2 k-points) to 85 s (160 atoms, 2×2×2 k-mesh) on 16 vCPUs, summing to 18 min.", "r²SCAN single point, 6 runs (96 atoms, 1 k-point): 13 to 35 s each on 4 vCPUs, summing to 2.1 min.", "r²SCAN DFPT permittivity and Born charges with their ground state (32 atoms, 20 k-points, further k-points of its own for the field's response): 28 s on 16 vCPUs (AMD EPYC).", "phono3py and FourPhonon, phonon Boltzmann transport with three-phonon scattering and randomly sampled four-phonon processes, after a fit of force constants to given forces (32 atoms, 275 three-phonon q-points): 9.5 min on 16 vCPUs (AMD EPYC).", "Together these used 7.7 vCPU-hours."]}}